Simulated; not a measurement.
{"formula": "KNaS", "space_group": "Pnma", "property": "point defect", "of": {"defect": "interstitial K"}, "method": {"name": "HSE06 supercell at one k-point, with the atoms held where r²SCAN left them after a search in PBEsol, and corrected for its size", "program": "VASP 6.6.1, with our DFT code for the band gap and the permittivities, and pydefect 0.10.1 for the correction"}, "notes": ["Charges from +1 to −1 were calculated, in a supercell of 48 atoms whose images lie 11.4 Å apart. There, at one mean-value k-point, away from Γ, VASP relaxed six defect structures with PBEsol, and then, with r²SCAN, the best at each charge that the defect held. A relaxation stops, often at its first step in the second functional, once it is predicted to gain under 4 meV more in the first or 8 meV in the second, and that gain is counted. One that runs out of steps may have up to 50 meV left. The size correction (after Kumagai and Oba) uses a static permittivity of 7.4 to 8.1 by axis.", "Only its likeliest places were calculated, so a lower one may have been missed. Only the nearest neighbours are listed, so longer bonds may be left out.", "The remaining notes are on the crystal's structure and ground state.", "The gap in r²SCAN is typically 20 to 30% too narrow, by our tests."], "caution": "Some of these results are doubtful; see the notes after them.", "values": {"host_band_gap_eV": 3.62, "stable_charges": [1, 0], "transition_levels": [{"charges": "+1/0", "above_valence_band_eV": 3.54, "below_conduction_band_eV": 0.07, "kind": "shallow donor"}]}, "structure": {"cell": {"a": 7.783, "b": 4.632, "c": 8.297}, "sites": [["K", "4c", 0.0121, 0.25, 0.1845], ["Na", "4c", 0.146, 0.25, 0.5757], ["S", "4c", 0.282, 0.25, 0.8953]], "relaxed_in": "r²SCAN", "starting_structure": "a calculated one from the Materials Project"}, "ground_state": {"method": "r²SCAN", "program": "our DFT code", "energy_above_hull_meV_per_atom": 0, "magnetic_order": "none"}, "notes_on_the_results": {"notes": ["VASP then ran HSE06 on two of the defect's structures and on the perfect cell, with the atoms held. Those are the states that were stable in r²SCAN or might become so, and the hybrid hasn't tested any other charge. The valence-band top is the perfect cell's highest level, moved by r²SCAN's step from its k-point to the true top, and the gap of 3.6 eV is HSE06's by our DFT code.", "As the Fermi level rises through the gap, the defect's charge goes from +1 to 0. (+1/0) is shallow: no deeper state of its electron was found, and a hydrogen-like model with a calculated band mass of 0.32 free-electron masses binds it by roughly 0.073 eV. No negative state was found to be stable in the gap.", "Counting from the valence-band top, the study from r²SCAN's energies, in the same gap, has (+1/0) shallow, about 0.073 eV from the conduction-band bottom by a hydrogen-like model.", "At a charge of +1, it has 1 Na at 2.62 Å, 3 K at 2.81 to 2.96 Å and 4 S at 2.90 to 3.10 Å.", "In HSE06 some of the charge is in a band at a charge of 0, so that state is left out.", "These further numbers aren't settled. A state at a charge of 0 isn't counted, since some of the charge is in a band. If it is counted, then by HSE06's own states, at +1 and 0, (+1/0) lies 0.25 eV inside the conduction band. The energy of so spread an electron depends on the cell. At its one k-point, the perfect crystal's lowest empty level lies 0.65 eV above the conduction-band bottom, and the electron gains up to 0.11 eV by exchange with itself.", "A shallow level's depth isn't the hybrid's own, since the model takes its mass and permittivity from the study in r²SCAN. HSE06 often makes so wide a gap too narrow, by a few tenths of an eV or, in the widest, by over 2 eV, so levels may lie further from one edge or both than is given, and one just inside the true gap may be missed."], "on_the_method": {"known_error": "This sort of defect wasn't checked systematically, but donors' levels deeper than 0.1 eV were 0.3 eV from measured ones on average, and anion vacancies' 0.5 eV."}}, "run_times": {"this_property": ["Our DFT code, r²SCAN single point (12 atoms, 45 k-points): 6 s on 4 vCPUs (Intel Xeon Platinum 8488C).", "Our DFT code, HSE06 single point (12 atoms, 16 k-points): 25 s on 16 vCPUs (Intel Xeon).", "Our DFT code, r²SCAN single point with band energies (12 atoms, 72 k-points, bands at 4 k-points): 12 s on 4 vCPUs (Intel Xeon).", "Our DFT code, r²SCAN DFPT Γ-point phonons, permittivity and Born charges with their ground state (12 atoms, 45 k-points, further k-points of its own for the field's response): 42 s on 4 vCPUs (AMD EPYC 9R45).", "pydefect, finite-size charge corrections, 7 runs: 2 to 3 s each on 4 vCPUs, summing to 17 s.", "Its runs, timed or not, include those on the perfect crystal, and the semilocal search for the defect's structures."]}}